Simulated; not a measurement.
{"formula": "TbMnO3", "space_group": "Pnma", "property": "relaxed structure and ground state", "method": {"name": "vdW-DF-cx", "program": "VASP 6.6.1", "in_general": "The crystal is relaxed with density functional theory in VASP, a plane-wave PAW code, using vdW-DF-cx, a nonlocal van der Waals functional, with spin. DFT starts from a learned potential's guess (PET-MAD or PET-OMat) where that lies near the starting structure, and from the starting structure too where the guess goes far. A few collinear magnetic orders are tried wherever a moment survives, and the relaxation keeps the starting symmetry unless such an order lowers it. All this is at 0 K, for perfectly ordered crystals, without zero-point energy, spin–orbit coupling or a Hubbard U. VASP gives the energies, forces and stresses, and our own optimiser moves the atoms and the cell, with the stress corrected for the finite cutoff.", "caveats": ["Holding 4f in the core can leave false steps in formation energy against La and Lu, which keep it in the valence. We haven't measured them in vdW-DF-cx. A frozen 4f shell overstates the lanthanides' contraction. In our r²SCAN tests against measured cells, insulators' volumes were typically 2% too large with Pr or Nd and 1 to 2% too small with Dy to Tm, against 0.5% too large with Y, La or Lu.", "Tb's filled 4f level can really lie above the anions' bands, and narrow the gap greatly. Tb₂O₃'s measured optical gap is 3.8 eV (quoted by Gillen et al., arXiv:1208.0503), while in our test HSE06 gave 5.1 with that shell frozen.", "This functional's exchange is a GGA's, which makes a magnetic insulator's gap far too narrow, or closes it. In our test rev-vdW-DF2 gave NiCl₂ 1.0 eV, where HSE06 gave 4.2.", "Our PAW files hold the 4f electrons of Tb in the core, as those of a trivalent ion, so its 4f moments and levels are left out unless a method treats that shell by name."]}, "notes": ["Tb is calculated as trivalent, with its 4f electrons held in the core, so their moment and levels are left out.", "This functional's exchange is a GGA's, which makes a magnetic insulator's gap far too narrow, or closes it. In our test rev-vdW-DF2 gave NiCl₂ 1.0 eV, where HSE06 gave 4.2."], "structure": {"cell": {"a": 5.828, "b": 7.33, "c": 5.219}, "sites": [["Tb", "4c", 0.0861, 0.25, 0.4792], ["Mn", "4a", 0, 0, 0], ["O", "4c", 0.4685, 0.25, 0.6074], ["O", "8d", 0.1759, 0.5519, 0.7]], "relaxed_in": "vdW-DF-cx", "starting_structure": "a measured one from the Crystallography Open Database", "before_relaxation": {"space_group": "Pnma", "cell": {"a": 5.856, "b": 7.401, "c": 5.302}, "sites": [["Tb", "4c", 0.081, 0.25, 0.4836], ["Mn", "4a", 0, 0, 0], ["O", "4c", 0.4694, 0.25, 0.6083], ["O", "8d", 0.1733, 0.5523, 0.7085]]}}, "values": {"volume_Å3_per_atom": 11.15, "density_g_per_cm3": 7.8, "formation_energy_eV_per_atom": -2.806, "band_gap_eV": 0.42, "least_direct_gap_eV": 0.56, "magnetic_order_without_4f_moments": "antiferromagnetic", "net_spin_moment_without_4f_moments_μB_per_formula_unit": 0.0, "largest_atomic_spin_moment_without_4f_moments_μB": 2.99}, "measured": ["Measured at an unlisted temperature: a = 5.856 Å, b = 7.401 Å and c = 5.302 Å (Blasco et al., Physical Review B 62, 5609, 2000; COD 1525688). The relaxed volume is 3.0% smaller. In the measured cell, the relaxed fractional coordinates put every atom within 0.05 Å of its measured place."], "notes_on_the_results": {"notes": ["Relaxed TbMnO₃: space group Pnma, 20 atoms in the primitive cell, 11.15 Å³ per atom, 7.80 g/cm³", "Neighbours: Tb has 8 O at 2.26 to 2.55 Å [1 more O at 3.14 Å]. Mn has 6 O (2 at 1.91, 2 at 1.92 and 2 at 2.19 Å) [MnO₆ octahedron, uneven bonds, angles 87 to 93°]. O1 has 2 Mn at 1.92 Å (144° apart) and 2 Tb at 2.26 and 2.33 Å. O2 has 2 Mn at 1.91 and 2.19 Å and 3 Tb (1 at 2.31, 1 at 2.48 and 1 at 2.55 Å). The shortest Tb–Mn distance is 3.03 Å, Mn–Mn 3.66 Å and Tb–Tb 3.77 Å.", "Formation energy: −2.806 eV per atom, from hcp Tb (space group P6_3/mmc), antiferromagnetic fcc Mn (space group Fm-3m, not its usual form) and O₂ molecules.", "Holding 4f in the core can leave false steps in formation energy against La and Lu, which keep it in the valence. We haven't measured them in vdW-DF-cx. A frozen 4f shell overstates the lanthanides' contraction. In our r²SCAN tests against measured cells, insulators' volumes were typically 2% too large with Pr or Nd and 1 to 2% too small with Dy to Tm, against 0.5% too large with Y, La or Lu. Tb's filled 4f level can really lie above the anions' bands, and narrow the gap greatly. Tb₂O₃'s measured optical gap is 3.8 eV (quoted by Gillen et al., arXiv:1208.0503), while in our test HSE06 gave 5.1 with that shell frozen.", "Magnetism: antiferromagnetic, with no net moment. Spins are opposed in all of the Mn–Mn pairs at 3.66 Å and in half at 3.91 Å. The spins form (120) layers 1.6 Å apart, two up and two down. The pairs that O bridges at over 140° are Mn–O–Mn at 3.66 Å (144°), all opposed; and Mn–O–Mn at 3.91 Å (145°), half opposed. The moments within atomic spheres, whose radii are about 0.4 of each atom's shortest bond and so grow with it, are Mn ±2.99; O2 ±0.05 and 0.00 μB. Tb's 4f moment is left out, since its 4f electrons are held in the core.", "This is the lowest state found from 17 collinear starts. On the structure relaxed from parallel spins, rougher runs with fewer k-points give the states these energies in meV per Mn, by the share of Mn–Mn pairs that are opposed: parallel, 0; none at 3.77 Å, half at 3.84 Å and none at 5.25 Å, +5.9; none at 3.77 Å, half at 3.84 Å and all at 5.25 Å, +6.7; half at 3.77 Å, none at 3.84 Å and none at 5.25 Å, +7.6; this order (all at 3.77 Å, half at 3.84 Å and none at 5.25 Å), +33; all at 3.77 Å, all at 3.84 Å and none at 5.25 Å, +125. With each relaxed and with the full k-points, this state lies 25 meV per Mn below parallel spins. The list leaves out further states, from +13.7 up.", "This order shifts atoms by up to 0.04 Å, which is averaged out in the structure above. Before that averaging, Mn has 6 O (4 at 1.91 to 1.93 and 2 at 2.16 to 2.22 Å).", "Band gap (vdW-DF-cx): 0.42 eV, indirect. The least direct gap is 0.56 eV. That is in the zone of the magnetic cell, which is twice as large as the crystal's primitive cell and folds its bands."]}, "run_times": {"this_calculation": ["VASP, vdW-DF-cx single point, 32 runs (spin-polarised): from 62 s (20 atoms, 24 k-points, light settings) to 37 min (80 atoms, 16 k-points, light settings) on 32 vCPUs, summing to 4.2 h.", "The learned potential PET-OMat, finite-difference Hessian to precondition DFT's relaxation, 10 runs: from 5 s to 15 s (both of those: 20 atoms) on 4 vCPUs (AMD EPYC), summing to 84 s.", "VASP, vdW-DF-cx relaxation, 10 runs (spin-polarised): from 8.0 min (20 atoms, 200 k-points, 3 steps) to 55 min (40 atoms, 48 k-points, 7 steps) on 32 vCPUs, summing to 4.3 h.", "VASP, vdW-DF-cx single point with band energies (40 atoms, 128 k-points, bands at 96 k-points, spin-polarised): 65 min on 32 vCPUs (AMD EPYC).", "Together these used 306 vCPU-hours."]}}